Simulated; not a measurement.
{"formula": "La2AlSb4", "space_group": "P-4m2", "property": "surface energy and work function", "of": {"face": "(1 1 1)", "terminations": ["half a plane of Al, with La at 0.70 Å beneath it as cut", "half a plane of Al, with La at 0.70 Å beneath it as cut"]}, "method": {"name": "r²SCAN+rVV10 on a slab", "program": "dft", "known_error": "In our r²SCAN tests, work functions were 0.2 eV too low on average and up to 0.7 (37 faces of 16 crystals), and five elements' mean surface energies within 21% of measurement; compounds' are untested."}, "notes": ["The surface stress is rough: in our test on one face of a metal, it went from 0.8 to 1.9 N/m with the mesh and the thickness.", "The cut leaves half of one plane on each side, and a face that ends in a whole plane can have very different values.", "The cut breaks 11.6 La–Sb (3.33 to 3.34 Å), 2.9 Al–Sb (2.71 Å), 2.9 La–Al (3.57 Å) and 2.9 Sb–Sb (3.10 Å) bonds per nm², for the two new faces together.", "The slab's two sides end in the same planes, but their atoms may lie differently, so its energy and stress are their means, and any pair of numbers has one for each.", "The slab is bare and stoichiometric. A learned potential (PET-OMat) chose its cut and starting positions, from which r²SCAN+rVV10 relaxed it, with its middle held. A reconstruction may have been missed, and no other thickness was tried.", "The values leave out spin–orbit coupling."], "caution": "Some of these results are doubtful; see the notes after them.", "structure": {"cell": {"a": 4.389, "c": 10.658}, "sites": [["La", "2g", 0, 0.5, 0.2639], ["Al", "1a", 0, 0, 0], ["Sb", "1c", 0.5, 0.5, 0.5], ["Sb", "1d", 0, 0, 0.5], ["Sb", "2g", 0, 0.5, 0.8505]], "relaxed_in": "r²SCAN+rVV10", "starting_structure": "a calculated one from the Alexandria database", "slab": {"atoms": 56, "thickness_A": 11.9, "surface_cell": {"a": 11.53, "b": 12.41, "gamma": 105.6}}}, "values": {"mean_surface_energy_J_per_m2": 0.8, "work_function_eV": [3.45, 3.46], "mean_tensile_surface_stress_averaged_over_directions_N_per_m": 0.5, "outer_atoms_move_out_from_slab_middle_A": [{"Al": -2.84}, {"Al": -2.82}]}, "ground_state": {"method": "r²SCAN+rVV10", "program": "dft", "energy_above_hull_meV_per_atom": 31, "magnetic_order": "none"}, "notes_on_the_results": {"notes": ["Relaxing forms new Al–Sb bonds of 2.80 Å in place of severed ones.", "It moves Al atoms by up to 2.9 Å, so the values are of a face that has rearranged, and may no longer end as it was cut.", "Another cut of this face gives 0.83 J/m², as the mean of its two sides.", "Another cut of this face gives 0.83 J/m²."]}, "run_times": {"this_property": ["The learned potential PET-OMat, first guess at the structure, which DFT may not use (7 atoms): 28 s on 4 vCPUs (AMD EPYC).", "The learned potential PET-OMat, screening and relaxations of candidate slabs, 3 runs (at most 112 atoms): from 25 s (1 face) to 2.8 min (12 faces) on 16 vCPUs, summing to 4.1 min.", "r²SCAN+rVV10 relaxation in a fixed cell, 6 runs (cell with vacuum): from 47 s (28 atoms, 36 k-points, 4 steps) to 4.8 min (56 atoms, 18 k-points, 6 steps) on 16 vCPUs, summing to 17 min.", "r²SCAN+rVV10 single point, 12 runs: from 23 s (7 atoms, 1,170 k-points) to 3.6 min (56 atoms, 25 k-points, cell with vacuum) on 16 vCPUs, summing to 15 min.", "Together these used 9.6 vCPU-hours.", "These runs were for 6 cuts of its faces together."]}}